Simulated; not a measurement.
{"formula": "CoTa2O6", "space_group": "P4_2/mnm", "property": "relaxed structure and formation energy", "method": {"name": "r²SCAN+U (U = 2.3 eV on Co)", "program": "dft", "known_error": "On oxides and halides with a U in our tests, it missed measured formation enthalpies by 0.03 eV per atom and volumes by 1% on average. Its competing phases and elements may have used any of our builds. Put on one zero, their energies agreed within 0.13 meV per atom in nine of ten, but about one magnetic run in fifty ended in another state."}, "notes": ["A learned potential took the relaxation's first steps, and DFT finished it. No distortion of lower symmetry was looked for, except any that an order of spins or orbitals brings, so the crystal may be unstable against one.", "The values with spin–orbit coupling rest on a further run, with no atom moved and the spins started along c. All the others leave it out.", "The hull is built from a list of measured and predicted phases of these elements, in the same method. Most of those were relaxed by a learned potential and then loosely by DFT, which in a few left the potential's cell as it was.", "The energies of the metals with a U, and of O₂, F₂ and Cl₂, each have a shift that is fitted to measured formation enthalpies.", "A label such as O1 counts that element's sites, in the structure's order.", "The formation energy is relative to Co's fitted energy, bcc Ta and O₂'s fitted energy.", "Its gap is called direct or indirect in the zone of the magnetic cell, which is twice as large as the crystal's primitive cell and folds its bands.", "In our tests on oxides, the gap in r²SCAN with a U missed measured ones by 0.5 eV on average, and was about as often too wide as too narrow.", "r²SCAN+U can choose the wrong magnetic order, or give one to a crystal that really has none."], "caution": "Some of these results are doubtful; see the notes after them.", "values": {"formation_energy_eV_per_atom": -2.815, "energy_above_hull_meV_per_atom": 0, "band_gap_eV": 3.14, "gap_is_direct": false, "least_direct_gap_eV": 3.17, "density_g_per_cm3": 8.31, "volume_Å3_per_atom": 11.48, "magnetic_order": "antiferromagnetic", "kind_of_order_is_decided_in_this_method": true, "net_moment_μB_per_formula_unit": 0.0, "formation_energy_with_spin_orbit_eV_per_atom": -2.811, "band_gap_with_spin_orbit_eV": 3.13, "dimensions_of_bonding": 3, "is_polar": false, "nearest_neighbours_Å": {"Ta–O": 1.97, "Co–O": 2.09}, "neighbours": {"Co": "6 O (2 at 2.09 and 4 at 2.13 Å) [CoO₆ octahedron, angles 81 to 99°]", "Ta": "6 O (2 at 1.97, 2 at 1.99 and 2 at 2.00 Å) [TaO₆ octahedron, angles 79 to 96°]", "O1": "2 Ta at 2.00 Å and 1 Co at 2.09 Å", "O2": "2 Ta at 1.97 and 1.99 Å and 1 Co at 2.13 Å"}, "shortest_distances_of_other_pairs_Å": {"Co–Ta": 3.03, "Ta–Ta": 3.1}, "lowest_mixture_of_other_formulas": [{"formula": "Ta2O5", "space_group": "C2/c", "share_of_atoms": 0.583, "formation_energy_eV_per_atom": -3.196, "structure_is_by_analogy": true}, {"formula": "Co4Ta2O9", "space_group": "P-3c1", "share_of_atoms": 0.417, "formation_energy_eV_per_atom": -2.179, "structure_is_from": "the Materials Project"}], "energy_above_that_mixture_meV_per_atom": -42}, "measured": ["Measured at an unlisted temperature: a = 4.736 Å and c = 9.171 Å (Reimers et al., Journal of Solid State Chemistry 83, 20, 1989; COD 1530640). The relaxed volume is 0.5% larger. In the measured cell, the relaxed fractional coordinates put every atom within 0.03 Å of its measured place.", "The measured optical gap is 3.22 eV, taking the gap as direct, at an unstated temperature, by diffuse reflectance, on a powder, taken here to be of the form with space group P4_2/mnm (Ma et al., arXiv:2104.07804, 2021).", "The measured magnetic order is antiferromagnetic, with k = (±1/4, 1/4, 1/4), by neutron diffraction, at low temperature (Kinast et al., Journal of Alloys and Compounds, 2010).", "The measured Néel temperature is 6.6 K (Kinast et al., Journal of Alloys and Compounds, 2010).", "The measured direction of the moments is in the basal plane, turned by 90° between successive magnetic planes, by neutron diffraction (Kinast et al., Journal of Alloys and Compounds, 2010).", "A real order can be non-collinear, or repeat over a longer distance than any of the few arrangements that are calculated.", "Measured: band gap 3.22 eV (trirutile, powder, UV-Vis diffuse reflectance).", "Measured: volume 11.43 Å³/atom (diffraction)."], "structure": {"cell": {"a": 4.749, "c": 9.162}, "sites": [["Co", "2a", 0, 0, 0], ["Ta", "4e", 0, 0, 0.331], ["O", "4f", 0.3114, 0.3114, 0], ["O", "8j", 0.2954, 0.2954, 0.3231]], "relaxed_in": "r²SCAN+U (U = 2.3 eV on Co)", "before_relaxation": {"source": "a measured one from the Crystallography Open Database", "space_group": "P4_2/mnm", "cell": {"a": 4.736, "c": 9.171}, "sites": [["Co", "2a", 0, 0, 0], ["Ta", "4e", 0, 0, 0.3304], ["O", "4f", 0.3109, 0.3109, 0], ["O", "8j", 0.2967, 0.2967, 0.3255]]}}, "notes_on_the_results": {"notes": ["Through its 6 O, Co shares edges with 2 Ta, and corners with 8 Ta. Through its 6 O, Ta shares edges with 1 Co and 1 Ta, and corners with 4 Co and 4 Ta (Ta–O–Ta 136°).", "Learned potentials relaxed some other structures of this formula and put them higher, and DFT didn't calculate them. The nearest is in space group C2/m, and is estimated to lie about 100 meV per atom higher.", "The relaxed crystal is itself among the listed phases, and the Materials Project or the COD lists a sample in its space group.", "Occupations of the d shells' natural orbitals, out of 1 for each spin, with U = 2.3 eV on Co: Co, majority 1.00 × 2, 0.99 × 3 and minority 0.99, 0.98, 0.11 × 2, 0.04.", "The electrons with a U may settle in several states, and this is the lowest that a search found in this cell."]}, "run_times": {"relaxation_and_ground_state": ["r²SCAN+U single point, 11 runs: from 8 s (18 atoms, 75 k-points, spin-polarised) to 39 s (36 atoms, 32 k-points, spin-polarised, light settings) on 4 vCPUs (AMD EPYC), summing to 2.6 min.", "r²SCAN+U single point, 4 runs (36 atoms, spin-polarised): from 14 s (32 k-points, light settings) to 39 s (96 k-points) on 16 vCPUs (AMD EPYC), summing to 96 s.", "r²SCAN+U search for the lowest filling of the orbitals, 2 runs (spin-polarised, light settings): 16 s (36 atoms, 12 k-points) and 61 s (18 atoms, 18 k-points) on 4 vCPUs (AMD EPYC).", "r²SCAN+U relaxation (18 atoms, 75 k-points, spin-polarised, 5 steps): 9 s on 16 vCPUs (Intel Xeon).", "r²SCAN+U single point with band energies, 3 runs (36 atoms, spin-polarised): from 24 s (24 k-points, bands at 14 k-points) to 92 s (96 k-points, bands at 55 k-points) on 16 vCPUs, summing to 2.7 min.", "r²SCAN+U+SOC single point with band energies (36 atoms, 24 k-points, bands at 14 k-points): 4.2 min on 16 vCPUs (AMD EPYC).", "Together these used 2.6 vCPU-hours."]}}